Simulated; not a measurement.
{"material": "amorphous SnO₂", "defect": "Ta in place of Sn", "method": "These results are calculated by density functional theory, in the hybrid HSE06 unless a key names another functional. The film is modelled by 6 periodic cells, with no surface, which were chosen from 8 for a low energy and a wide gap. First the learned potential PET-MAD-S 1.6 quenched them from the melt at about 60 K/ps, with springs to keep hot anions from pairing. r²SCAN then aged each by keeping whichever of over 100 local disturbances lowered it, and r²SCAN+rVV10 relaxed it to zero stress. Plain r²SCAN then relaxed its atoms once more. Each site is a random Sn atom of a cell. The film only relaxes about the defect, and isn't melted or annealed with it, so an impurity that was there during growth may be bonded otherwise. Our plane-wave PAW DFT code relaxed each charge at fixed volume and spin, first in r²SCAN (500 eV) from distorted starts and from the neighbouring charges' structures, and then in HSE06 (450 eV) from the best of those, at the k-point (¼, ¼, ¼), with Γ too for the band edges. Spin–orbit coupling and zero-point motion are left out. Charged cells have Kumagai and Oba's correction, and vertical levels that of Gake et al., both in our own code, with the film's dielectric constants from perturbation theory in r²SCAN, at Γ in one to three of its cells.", "known_error": "In our tests, mostly on vacancies, H and main-group guests in oxides and nitrides, a site's thermodynamic level in HSE06 moved by 0.05 eV in VASP at the same structures (root mean square), by 0.2 in a cell four times as large, and by 0.2 with 60% more starts, which moved a mean of six sites by 0.1. Most hardly moved, and a few by 1 eV or more. Those starts moved HSE06's vertical levels by 0.4 eV, and formation energies in both HSE06 and r²SCAN by 0.2, apart from two sites in Si₃N₄. Where we compared them, HSE06's gaps of such cells lay from about 1.5 eV under measured ones (SiO₂ and AlN) to about 1 over (Nb₂O₅), so whether a level near an edge is in a real film's gap isn't settled.", "check_against_measurements": "In HSE06, eleven vertical levels in amorphous oxides were 0.9 eV from measured absorption, photoemission and detrapping energies (root mean square), which misses our bar of 0.6, though an absorption also has the attraction that these leave out. The error in a change was 1.2 eV, against 2.1 for predicting none. HSE06's thermodynamic levels in two silicate glasses failed against redox potentials in melts: under 80% of pairs were in order, and changes were worse than predicting none. A melt compensates each charge and these cells don't, and the errors follow the defect's charge, by about 1 eV for each unit.", "definitions": "A level is the Fermi level at which two relaxed charges are equal in energy, whatever barrier lies between them. A vertical level keeps the atoms of its first charge, and has no attraction between electron and hole. Each method's edges are its own highest filled and lowest empty levels of the same cell with nothing added. They can be tail states, and they and the film's own traps can lie on the miscoordinated atoms that a fast quench leaves. U is the level at which a charge gains an electron less that at which it loses one. It is given only at sites where every carrier is on or beside the defect, and the spin on the Ta changes in both steps with no bond between anions made or broken, so its mean needn't be the difference of the mean levels. A carrier counts as spread if under about half of it lies in a sphere of 15 atoms' volume. So small a cell can't hold a shallow, hydrogen-like state. A state with no unpaired electron is spin-restricted. Each method has its own state of each charge, which is the lowest that it found, except that one with a spread carrier has to be 0.7 eV lower to count, and one with a carrier trapped elsewhere 0.5 eV. Charges that weren't tried can be lower, as the film itself can trap further carriers. A bond is any contact within 0.45 Å of the covalent radii's sum that no third atom bridges at over 80°. Formation energies have the Fermi level at the method's own valence edge, and exchange atoms with bcc Ta and grey Sn. They leave out what the glass itself gained, where undoing the defect shows a gain. If the Ta held all the change, its formal valence would be the charge plus 4.", "charges_tried": ["+1", "0", "−1"], "sites": 6, "levels": [{"charges": "+1/0", "above_valence_edge_in_hse06_ev": {"mean": 2.79, "sites": 1}, "below_conduction_edge_in_hse06_ev": {"mean": -0.49, "sites": 1}, "above_valence_edge_by_site_in_hse06_ev": [null, null, null, null, 2.79, null], "notes_on_hse06": ["At 5 of the 6 sites there is no value, as a carrier is spread over the cell at charge 0.", "At 1 of the 6 sites it lies above the conduction edge, so charge 0 is at best metastable.", "At 1 of the 6 sites a carrier lies mainly on the film's atoms beyond the defect's first neighbours at charge 0, in a trap that the film has anyway or that the defect made."]}, {"charges": "0/−1", "above_valence_edge_in_hse06_ev": {"mean": 2.76, "sites": 1}, "below_conduction_edge_in_hse06_ev": {"mean": -0.47, "sites": 1}, "above_valence_edge_by_site_in_hse06_ev": [null, null, null, null, 2.76, null], "notes_on_hse06": ["At 5 of the 6 sites there is no value, as a carrier is spread over the cell at charge 0 and −1.", "At 1 of the 6 sites it lies above the conduction edge, so charge −1 is at best metastable.", "At 1 of the 6 sites a carrier lies mainly on the film's atoms beyond the defect's first neighbours at charge 0 and −1, in a trap that the film has anyway or that the defect made."]}, {"charges": "+1/−1", "above_valence_edge_in_hse06_ev": {"mean": 2.78, "sites": 1}, "below_conduction_edge_in_hse06_ev": {"mean": -0.48, "sites": 1}, "above_valence_edge_by_site_in_hse06_ev": [null, null, null, null, 2.78, null], "notes_on_hse06": ["At 5 of the 6 sites there is no value, as a carrier is spread over the cell at charge −1.", "At 1 of the 6 sites it lies above the conduction edge, so charge −1 is at best metastable.", "At 1 of the 6 sites a carrier lies mainly on the film's atoms beyond the defect's first neighbours at charge −1, in a trap that the film has anyway or that the defect made."]}], "states_in_hse06": [{"charge": "+1", "sites_where_it_is_the_lowest_of_the_charges_tried_somewhere_in_the_gap": 6, "sites_by_unpaired_electrons": {"0": 6}, "bonds_of_the_added_Ta": {"O": {"mean_number": 6.2, "mean_length_angstrom": 2.02}}, "formation_energy_in_r2scan_ev": {"mean": -6.17, "standard_deviation": 0.21, "sites": 6}}, {"charge": "0", "sites_by_where_its_carriers_lie": {"some spread over the cell": 5, "some trapped elsewhere in the film": 1}, "sites_where_it_is_the_lowest_of_the_charges_tried_somewhere_in_the_gap": 0, "sites_by_unpaired_electrons": {"1": 1}, "sites_by_element_with_most_spin": {"Sn": 1}, "spin_on_the_added_Ta_where_the_state_has_unpaired_electrons": {"mean": 0.0, "sites": 1}, "bonds_of_the_added_Ta": {"O": {"mean_number": 7.0, "mean_length_angstrom": 2.06}}}, {"charge": "−1", "sites_by_where_its_carriers_lie": {"some spread over the cell": 5, "some trapped elsewhere in the film": 1}, "sites_where_it_is_the_lowest_of_the_charges_tried_somewhere_in_the_gap": 0, "sites_by_unpaired_electrons": {"0": 1}, "bonds_of_the_added_Ta": {"O": {"mean_number": 7.0, "mean_length_angstrom": 2.06}}}], "film": {"cells": 6, "atoms_in_a_cell": {"O": 70, "Sn": 35}, "atoms_of_all_its_cells_by_number_of_bonds_in_r2scan": {"O": {"2": 32, "3": 369, "4": 19}, "Sn": {"5": 31, "6": 161, "7": 18}}, "density_in_r2scan_rvv10_g_per_cm3": 6.65, "static_dielectric_constant_in_r2scan": 14.85, "electronic_dielectric_constant_in_r2scan": 4.44, "gap_in_hse06_ev": 2.31, "gap_in_r2scan_ev": 1.22, "cells_found_to_trap_one_hole_stably_with_nothing_added_in_hse06": "6 of 6", "level_of_that_hole_above_valence_edge_in_hse06_ev": {"mean": 0.95, "standard_deviation": 0.16, "sites": 6}, "cells_found_to_trap_one_electron_stably_with_nothing_added_in_hse06": "0 of 6"}, "run_times": ["a batch of r²SCAN relaxations in our DFT code, 61 runs (105 atoms): 14 to 482 s each on 16 vCPUs (AMD EPYC, Intel Xeon).", "a batch of r²SCAN single points in our DFT code, 6 runs (105 atoms): 9 to 14 s each on 16 vCPUs (AMD EPYC).", "a batch of HSE06 relaxations in our DFT code, 31 runs (105 atoms): 82 to 1,620 s each on 16 vCPUs (AMD EPYC).", "a batch of HSE06 single points in our DFT code, 6 runs (105 atoms): 34 to 45 s each on 16 vCPUs (AMD EPYC)."]}